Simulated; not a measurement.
{"formula": "HfCoAl", "space_group": "P-62m", "property": "a calculation that gave no result", "of": {"calculation": "magnetocrystalline anisotropy", "settings": {"functional": "r2SCAN", "self-consistent": false}}, "method": {"name": "magnetocrystalline anisotropy, for the crystal as relaxed in r²SCAN", "program": "dft"}, "notes": ["The remaining notes are on the crystal's structure and ground state.", "r²SCAN puts the magnetic metals Cr, Fe and Co too low in energy beside many of their compounds, so one that has been made can seem unstable, most of all where that element is among its competing phases.", "r²SCAN can give a metal moments that are too large, or that the real one lacks, and can choose the wrong order."], "caution": "The crystal's structure or ground state is in some doubt; see the notes after the results.", "structure": {"cell": {"a": 6.993, "c": 3.258}, "sites": [["Hf", "3f", 0.405, 0, 0], ["Co", "1a", 0, 0, 0], ["Co", "2d", "1/3", "2/3", 0.5], ["Al", "3g", 0.743, 0, 0.5]], "relaxed_in": "r²SCAN", "starting_structure": "a calculated one from the Open Quantum Materials Database"}, "ground_state": {"method": "r²SCAN", "program": "dft", "energy_above_hull_meV_per_atom": 11, "magnetic_order": "ferrimagnetic", "kind_of_order_is_decided_in_this_method": false}, "notes_on_the_results": {"notes": ["The anisotropy is not settled, since the spins' response to spin–orbit coupling comes out unstable. An unstable response may be the method's fault, or the calculated collinear order may be no minimum.", "The remaining notes are on the crystal's structure and ground state.", "The magnetic order is undecided, since most of the net moment is that of Co spins, alone or in chains or layers, on which the other spins' couplings largely cancel, and no order was obtained that differs only in that these alternate."]}, "run_times": {"this_calculation": ["r²SCAN single point with force-theorem magnetic anisotropy, stopped by an error, 3 runs (9 atoms, 324 k-points, spin-polarised): 38 to 99 s each on 16 vCPUs (AMD EPYC), summing to 3.2 min."]}}